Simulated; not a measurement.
{"formula": "CsKS", "space_group": "Pnma", "property": "spin–orbit splittings at the band edges", "method": {"name": "r²SCAN with spin–orbit coupling", "program": "dft", "known_error": "In our tests on 11 semiconductors with no atom heavier than tellurium, r²SCAN's split-off energies were typically 5% under the measured ones (in Carrier and Wei, arXiv:cond-mat/0403409), while its gaps are usually too narrow, and its spin splittings have had only one test against measurement (Sakano et al., arXiv:1205.3005)."}, "notes": ["The bands, and so the gap, were made self-consistent with spin–orbit coupling, with no atom moved.", "The crystal has an inversion, which with time reversal keeps every level twofold, so no band's spins are split.", "The remaining notes are on the crystal's structure and ground state.", "The gap in r²SCAN+rVV10 is typically 20 to 30% too narrow, by our tests."], "caution": "The crystal's structure or ground state is in some doubt; see the notes after the results.", "structure": {"cell": {"a": 8.52, "b": 5.145, "c": 9.302}, "sites": [["Cs", "4c", 0.0164, 0.25, 0.1816], ["K", "4c", 0.1483, 0.25, 0.5771], ["S", "4c", 0.2783, 0.25, 0.8945]], "relaxed_in": "r²SCAN+rVV10", "starting_structure": "a calculated one from the Alexandria database"}, "values": {"r²SCAN_gap_without_the_coupling_eV": 3.18, "r²SCAN_gap_with_the_coupling_eV": 3.17, "valence_top_at": "Γ", "conduction_bottom_at": "Γ", "valence_spin_splitting_meV": 0, "valence_spin_splitting_coefficient_α_eV_Å": 0, "conduction_spin_splitting_meV": 0, "conduction_spin_splitting_coefficient_α_eV_Å": 0}, "ground_state": {"method": "r²SCAN+rVV10", "program": "dft", "energy_above_hull_meV_per_atom": 0, "magnetic_order": "none"}, "notes_on_the_results": {"notes": ["Without the coupling, neither edge is a threefold level that lies clear of the other bands, so no split-off energy is given.", "The remaining notes are on the crystal's structure and ground state.", "Learned potentials relaxed some other structures of this formula and put them higher, and DFT didn't calculate them, so one may still be lower."]}, "run_times": {"this_property": ["r²SCAN single point, 2 runs (12 atoms): 11 s (24 k-points) and 21 s (90 k-points) on 4 vCPUs (Intel Xeon).", "r²SCAN single point with band energies (12 atoms, 24 k-points, bands at 54 k-points): 6 s on 16 vCPUs (AMD EPYC).", "r²SCAN single point with band energies (12 atoms, 24 k-points, bands at 4 k-points): 6 s on 4 vCPUs (AMD EPYC).", "r²SCAN+SOC single point with band energies (12 atoms, 24 k-points, with a search for the band edges over many further k-points): 15 s on 16 vCPUs (Intel Xeon).", "Together these used 8.1 vCPU-minutes."]}}